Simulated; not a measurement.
{"formula": "MnNi2Cu", "space_group": "P4/mmm", "property": "optical response and colour of a metal", "method": {"name": "r²SCAN", "program": "dft", "known_error": "In our tests on 21 metals, its reflectance near 633 nm missed the measured one by 4 percentage points in the median, but by 19 to 28 in copper, TiN and AuAl₂, and in an earlier test by 38 in VN."}, "notes": ["The spectrum is that of independent particles, without local fields or spin–orbit coupling. The free electrons' damping isn't calculated, but taken as 0.1 eV. The transitions between bands are smeared by 0.1 eV, and their lifetimes, which would smooth peaks and dips, are left out.", "A reflectance is a flat surface's at normal incidence, and the colour is that of its mirror reflection in daylight. They and ε are means over polarisations. The film is free-standing and has that mean ε, and the sunlight is AM1.5G. The sphere is far smaller than the wavelength, and a value for a range is a mean over photon energy. The dip is the lowest clear local minimum from 390 to 750 nm, and its place is only rough.", "r²SCAN puts the filled d bands of Cu too high, so any transitions from them begin too low, in a true metal by some tenths of an eV. These are the figures of the magnetic order that is given, and can change much with that order. The plasma energy and colour can be far off if the moments are false.", "The lowest plasmon is taken as the first energy at which ε₁ rises through zero with an ε₂ under 2, or under 5 if that zero is sharp. The strongest peak of energy loss can lie far higher. Over 8 eV ε₁ often grazes zero, so the plasmon can be many eV wide, and another zero could have counted. Its energy hasn't been tested against measurement.", "The remaining notes are on the crystal's structure and ground state.", "r²SCAN can give a metal moments that are too large, or that the real one lacks, and can choose the wrong order."], "structure": {"cell": {"a": 3.633, "c": 3.465}, "sites": [["Mn", "1a", 0, 0, 0], ["Ni", "2e", 0, 0.5, 0.5], ["Cu", "1c", 0.5, 0.5, 0]], "relaxed_in": "r²SCAN", "starting_structure": "a calculated one from the Alexandria database"}, "values": {"unscreened_plasma_energy_of_free_electrons_eV": 5.56, "least_unscreened_plasma_energy_over_polarisations_eV": 5.38, "polarisation_of_plasmon_and_onset": "none, as they are those of the mean ε", "lowest_plasmon_eV": 11.27, "interband_onset_eV": null, "reflectance_percent": {"450 nm": 60, "550 nm": 62, "633 nm": 64, "650 nm": 63}, "permittivity_at_633_nm": {"ε1": -7.0, "ε2": 31}, "dip_in_reflectance": {"wavelength_nm": 390, "reflectance_percent": 54}, "interband_ε2": {"0.5 eV": 25, "0.75 eV": 19, "1 eV": 21, "1.25 eV": 25, "1.5 eV": 26, "2 eV": 29, "3 eV": 13, "5 eV": 7.6}, "plasmonic_quality_−ε1/ε2_at_633_nm": 0.23, "colour_CIELAB": {"L*": 83, "a*": 1, "b*": 3, "C*": 3}, "sunlight_absorbed_by_an_opaque_piece_percent": 38, "daylight_through_a_10_nm_film_percent": 18, "width_of_hyperbolic_range_eV": 0.0, "absorption_of_a_small_sphere_in_water_um2_per_um3": {"400 to 700 nm": 14, "700 to 1350 nm": 4.8}, "mean_interband_ε2_from_800_to_2500_nm": 23}, "ground_state": {"method": "r²SCAN", "program": "dft", "energy_above_hull_meV_per_atom": 41, "magnetic_order": "ferromagnetic"}, "notes_on_the_results": {"notes": ["The free electrons' plasma energy is 5.56 eV (5.7 across c and 5.4 along c). The mean ε₁ first rises through zero at 1.12 eV, but with an ε₂ of 27 that is too damped to count as a plasmon. The lowest zero that is sharp, or has little loss, is the plasmon at 11.27 eV.", "Up to 8 eV, the mean ε₂ of the transitions between bands has local peaks of 35 at 1.8 eV and 8.5 at 5.1 eV. It is already over 1 at 0.3 eV, the lowest energy that is looked at, so no onset is given. A clear window, in which it stays under 1 just above the plasmon, is looked for only where the plasmon lies under 5 eV.", "At 633 nm, by axis, ε is −2.7 + 27i across c and −16 + 40i along c. Depending on the polarisation, it reflects 60% across c and 71% along c, a contrast of 11 points.", "Between 0.5 and 5 eV, a small sphere of it in water absorbs with its most prominent peak at 4.68 eV, where its cross-section for each volume is 77 μm² per μm³ and ε is −2.2 + 5.4i. The sphere's plasmon needs ε₁ near −3.5 and a small ε₂.", "From 0.95 eV to 1.41 eV, ε₁ is negative for one polarisation and positive for another, and that is the widest of several such stretches. But to count as hyperbolic it has to be larger in size than ε₂ in both, and no such range is 0.05 eV wide. Within that stretch it comes nearest at 1.06 eV, where ε is −5.2 + 25i across c and 5.1 + 26i along c."]}, "run_times": {"this_property": ["r²SCAN single point with independent-particle optics (4 atoms, 4,394 k-points, 71 bands, k·p interpolation between the k-points, spin-polarised): 3.2 min on 4 vCPUs (AMD EPYC)."]}}